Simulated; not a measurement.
{"formula": "Ba2MgB6O12", "space_group": "R-3", "property": "infrared spectrum", "method": {"name": "r²SCAN, from the harmonic vibrations at Γ and the Born charges", "program": "dft", "known_error": "In our tests of r²SCAN on 200 measured infrared and Raman lines of 41 crystals, half of the frequencies were within 1.6% and nine in ten within 7%, soft ones worst, but no intensity was compared with a measurement."}, "notes": ["By symmetry, the optical modes are 10Ag + 10Eg, seen in Raman spectra alone; and 10Au + 10Eu, seen in infrared spectra alone.", "The lines are at their harmonic, transverse frequencies. Stability away from Γ wasn't calculated. Intensities are areas, averaged over directions and for a mole of the formula as it's written. A relative one has the largest as 100, and is null where symmetry forbids the line. Brackets give the direction of the field that is absorbed. Only the main shares of the kinetic energy are given. A line with no motion named may still stretch bonds.", "The remaining notes are on the crystal's structure and ground state.", "The gap in r²SCAN is typically 20 to 30% too narrow, by our tests."], "caution": "Some of these results are doubtful; see the notes after them.", "values": {"infrared_active_lines": 20, "strongest_line_cm-1": 1428, "its_intensity_km_per_mol": 6487, "total_intensity_km_per_mol": 16423, "highest_polar_longitudinal_frequency_cm-1": 1539, "lines": [{"frequency_cm-1": 97, "symmetry": "Ag", "relative_intensity": null, "raman_active": true, "kinetic_energy": "Ba 98%"}, {"frequency_cm-1": 99, "symmetry": "Eg", "relative_intensity": null, "raman_active": true, "kinetic_energy": "Ba 89%"}, {"frequency_cm-1": 120, "symmetry": "Eu (⊥ c)", "relative_intensity": 4, "raman_active": false, "kinetic_energy": "O 43%, Ba 38%"}, {"frequency_cm-1": 125, "symmetry": "Au (∥ c)", "relative_intensity": 3, "raman_active": false, "kinetic_energy": "O 44%, Ba 42%"}, {"frequency_cm-1": 136, "symmetry": "Eu (⊥ c)", "relative_intensity": 2, "raman_active": false, "kinetic_energy": "O 79%"}, {"frequency_cm-1": 145, "symmetry": "Eg", "relative_intensity": null, "raman_active": true, "kinetic_energy": "O 74%, B 17%", "motion": "shifts B₃O₆ groups"}, {"frequency_cm-1": 165, "symmetry": "Eg", "relative_intensity": null, "raman_active": true, "kinetic_energy": "O 84%"}, {"frequency_cm-1": 166, "symmetry": "Ag", "relative_intensity": null, "raman_active": true, "kinetic_energy": "O 75%, B 25%", "motion": "shifts B₃O₆ groups"}, {"frequency_cm-1": 217, "symmetry": "Ag", "relative_intensity": null, "raman_active": true, "kinetic_energy": "O 85%", "motion": "turns B₃O₆ groups"}, {"frequency_cm-1": 221, "symmetry": "Au (∥ c)", "relative_intensity": 0, "raman_active": false, "kinetic_energy": "O 81%", "motion": "turns B₃O₆ groups"}, {"frequency_cm-1": 230, "symmetry": "Eg", "relative_intensity": null, "raman_active": true, "kinetic_energy": "O 95%", "motion": "bends B₃O₆ groups"}, {"frequency_cm-1": 236, "symmetry": "Au (∥ c)", "relative_intensity": 1, "raman_active": false, "kinetic_energy": "O 81%"}, {"frequency_cm-1": 246, "symmetry": "Eu (⊥ c)", "relative_intensity": 0, "raman_active": false, "kinetic_energy": "O 93%", "motion": "turns B₃O₆ groups"}, {"frequency_cm-1": 295, "symmetry": "Eu (⊥ c)", "relative_intensity": 12, "raman_active": false, "kinetic_energy": "Mg 82%", "motion": "stretches Mg–O"}, {"frequency_cm-1": 321, "symmetry": "Ag", "relative_intensity": null, "raman_active": true, "kinetic_energy": "O 93%", "motion": "bends B₃O₆ groups"}, {"frequency_cm-1": 341, "symmetry": "Au (∥ c)", "relative_intensity": 6, "raman_active": false, "kinetic_energy": "Mg 80%, O 19%", "motion": "stretches Mg–O"}, {"frequency_cm-1": 411, "symmetry": "Eu (⊥ c)", "relative_intensity": 7, "raman_active": false, "kinetic_energy": "O 95%", "motion": "bends B₃O₆ groups"}, {"frequency_cm-1": 411, "symmetry": "Eg", "relative_intensity": null, "raman_active": true, "kinetic_energy": "O 98%", "motion": "bends B₃O₆ groups"}, {"frequency_cm-1": 492, "symmetry": "Eg", "relative_intensity": null, "raman_active": true, "kinetic_energy": "O 78%, B 22%", "motion": "bends B₃O₆ groups"}, {"frequency_cm-1": 499, "symmetry": "Eu (⊥ c)", "relative_intensity": 0, "raman_active": false, "kinetic_energy": "O 77%, B 21%", "motion": "bends B₃O₆ groups"}, {"frequency_cm-1": 600, "symmetry": "Ag", "relative_intensity": null, "raman_active": true, "kinetic_energy": "O 67%, B 33%", "motion": "bends B₃O₆ groups"}, {"frequency_cm-1": 605, "symmetry": "Au (∥ c)", "relative_intensity": 0, "raman_active": false, "kinetic_energy": "O 68%, B 32%", "motion": "bends B₃O₆ groups"}, {"frequency_cm-1": 647, "symmetry": "Ag", "relative_intensity": null, "raman_active": true, "kinetic_energy": "O 73%, B 27%", "motion": "bends B₃O₆ groups"}, {"frequency_cm-1": 655, "symmetry": "Au (∥ c)", "relative_intensity": 0, "raman_active": false, "kinetic_energy": "O 69%, B 30%", "motion": "bends B₃O₆ groups"}, {"frequency_cm-1": 683, "symmetry": "Eg", "relative_intensity": null, "raman_active": true, "kinetic_energy": "B 86%", "motion": "bends B₃O₆ groups"}, {"frequency_cm-1": 702, "symmetry": "Au (∥ c)", "relative_intensity": 13, "raman_active": false, "kinetic_energy": "B 69%, O 31%", "motion": "bends B₃O₆ groups"}, {"frequency_cm-1": 704, "symmetry": "Eu (⊥ c)", "relative_intensity": 0, "raman_active": false, "kinetic_energy": "B 84%, O 16%", "motion": "bends B₃O₆ groups"}, {"frequency_cm-1": 751, "symmetry": "Ag", "relative_intensity": null, "raman_active": true, "kinetic_energy": "B 70%, O 30%", "motion": "bends B₃O₆ groups"}, {"frequency_cm-1": 786, "symmetry": "Au (∥ c)", "relative_intensity": 0, "raman_active": false, "kinetic_energy": "O 99%"}, {"frequency_cm-1": 786, "symmetry": "Ag", "relative_intensity": null, "raman_active": true, "kinetic_energy": "O 99%"}, {"frequency_cm-1": 966, "symmetry": "Eu (⊥ c)", "relative_intensity": 7, "raman_active": false, "kinetic_energy": "O 83%, B 17%", "motion": "stretches B–O"}, {"frequency_cm-1": 974, "symmetry": "Eg", "relative_intensity": null, "raman_active": true, "kinetic_energy": "O 86%", "motion": "stretches B–O"}, {"frequency_cm-1": 1111, "symmetry": "Au (∥ c)", "relative_intensity": 0, "raman_active": false, "kinetic_energy": "B 51%, O 49%", "motion": "stretches B–O antisymmetrically"}, {"frequency_cm-1": 1111, "symmetry": "Ag", "relative_intensity": null, "raman_active": true, "kinetic_energy": "B 51%, O 49%", "motion": "stretches B–O antisymmetrically"}, {"frequency_cm-1": 1233, "symmetry": "Eg", "relative_intensity": null, "raman_active": true, "kinetic_energy": "B 67%, O 33%", "motion": "stretches B–O"}, {"frequency_cm-1": 1237, "symmetry": "Eu (⊥ c)", "relative_intensity": 96, "raman_active": false, "kinetic_energy": "B 64%, O 36%", "motion": "stretches B–O"}, {"frequency_cm-1": 1423, "symmetry": "Eg", "relative_intensity": null, "raman_active": true, "kinetic_energy": "B 72%, O 28%", "motion": "stretches B–O"}, {"frequency_cm-1": 1428, "symmetry": "Eu (⊥ c)", "relative_intensity": 100, "raman_active": false, "kinetic_energy": "B 72%, O 28%", "motion": "stretches B–O"}, {"frequency_cm-1": 1520, "symmetry": "Au (∥ c)", "relative_intensity": 0, "raman_active": false, "kinetic_energy": "B 74%, O 26%", "motion": "stretches B–O"}, {"frequency_cm-1": 1548, "symmetry": "Ag", "relative_intensity": null, "raman_active": true, "kinetic_energy": "B 74%, O 26%", "motion": "stretches B–O"}]}, "structure": {"cell": {"a": 7.079, "c": 16.611}, "sites": [["Ba", "6c", 0, 0, 0.2114], ["Mg", "3a", 0, 0, 0], ["B", "18f", 0.0563, 0.2245, 0.5885], ["O", "18f", 0.005, 0.7674, 0.0794], ["O", "18f", 0.0534, 0.2153, 0.4113]], "relaxed_in": "r²SCAN", "starting_structure": "a measured one from the Crystallography Open Database"}, "ground_state": {"method": "r²SCAN", "program": "dft", "energy_above_hull_meV_per_atom": 0, "magnetic_order": "none"}, "notes_on_the_results": {"notes": ["The second strongest line, at 1237 cm⁻¹, is 96% as strong as the strongest, so a small error could make them change places.", "The Born charges, as means over directions and each element's atoms, are 2.70 for Ba, 2.27 for Mg, 2.09 for B and −1.68 for O."]}, "run_times": {"this_property": ["r²SCAN DFPT Γ-point phonons, permittivity and Born charges with their ground state (21 atoms, 50 k-points, 50-point k-mesh for the density and further k-points of its own for the field's response): 28 s on 16 vCPUs (AMD EPYC)."]}}